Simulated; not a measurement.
{"formula": "AgMg2AlS4", "space_group": "I-42m", "property": "Seebeck coefficient against doping and temperature", "of": {"carriers": "electrons"}, "method": {"name": "Boltzmann equation at a constant relaxation time, on r²SCAN's bands with spin–orbit coupling", "program": "The DFT code and BoltzTraP2 26.3.1"}, "notes": ["BoltzTraP2 interpolated the bands from 142 k-points that symmetry leaves distinct, and misses further points near the edges by about 1 meV.", "Each mass is that of one parabolic band with as many electrons and the same conductivity or Seebeck coefficient.", "The values without an axis are for grains of all orientations side by side.", "While one sign of carrier conducts, the coefficient depends on how the relaxation time changes with energy, and not on its length. The second set of values has scattering in proportion to the density of states, which in doped crystals missed measurements by more, nearly always falling short, and sometimes had the wrong sign.", "Doping only moves the Fermi level in the static crystal's bands, which is crude at 10²¹ per cm³. Phonon drag and polarons are left out, and whether the crystal can be so doped or so heated isn't calculated.", "The remaining notes are on the crystal's structure and ground state.", "r²SCAN puts Cu's and Ag's filled d levels too high, so such a compound's gap is typically 0.6 to 1.1 eV too narrow, and can close."], "caution": "Some of these results are doubtful; see the notes after them.", "values": {"net_doping_per_cm3": [1e+18, 1e+19, 1e+20, 1e+21], "seebeck_coefficient_microvolt_per_K": {"300 K": [-324, -144, -39, null], "600 K": [-414, -223, -77, null], "900 K": [-470, -276, -115, null]}, "seebeck_coefficient_with_scattering_by_density_of_states_microvolt_per_K": {"300 K": [-274, -105, -20, null], "600 K": [-362, -175, -39, null], "900 K": [-413, -220, -59, null]}, "seebeck_coefficient_by_axis_microvolt_per_K": {"a": {"300 K": [-324, -144, -39, null], "600 K": [-414, -223, -77, null], "900 K": [-470, -276, -116, null]}, "c": {"300 K": [-324, -144, -39, null], "600 K": [-414, -223, -77, null], "900 K": [-470, -276, -114, null]}}, "conductivity_over_relaxation_time_1e18_per_ohm_m_s": {"300 K": [0.1, 1.0, 8.9, null], "600 K": [0.099, 0.97, 8.7, null], "900 K": [0.094, 0.93, 8.4, null]}, "conductivity_over_relaxation_time_by_axis_1e18_per_ohm_m_s": {"a": {"300 K": [0.1, 1.0, 8.9, null], "600 K": [0.1, 0.98, 8.8, null], "900 K": [0.095, 0.94, 8.5, null]}, "c": {"300 K": [0.1, 0.99, 8.7, null], "600 K": [0.097, 0.95, 8.6, null], "900 K": [0.092, 0.91, 8.3, null]}}, "fermi_level_above_the_conduction_band_bottom_eV": {"300 K": [-0.03, 0.05, 0.27, null], "600 K": [-0.12, 0.02, 0.26, null], "900 K": [-0.23, -0.04, 0.24, null]}, "conductivity_mass_in_electron_masses": {"300 K": [0.27, 0.28, 0.32, null], "600 K": [0.29, 0.29, 0.32, null], "900 K": [0.3, 0.3, 0.33, null]}, "seebeck_mass_in_electron_masses": {"300 K": [0.26, 0.27, 0.28, null], "600 K": [0.27, 0.27, 0.29, null], "900 K": [0.28, 0.28, 0.31, null]}, "highest_power_factor_over_relaxation_time_1e10_W_per_m_K2_s": {"300 K": 2.1, "600 K": 6.3, "900 K": 15}, "doping_at_that_power_factor_per_cm3": {"300 K": 1e+19, "600 K": 3e+20, "900 K": 3e+20}, "seebeck_coefficient_at_that_power_factor_microvolt_per_K": {"300 K": -134, "600 K": -52, "900 K": -78}, "with_a_coefficient_of_at_least_100_microvolt_per_K": {"highest_power_factor_over_relaxation_time_1e10_W_per_m_K2_s": {"600 K": 5.8, "900 K": 11}, "doping_at_that_power_factor_per_cm3": {"600 K": 3e+19, "900 K": 1e+20}, "seebeck_coefficient_at_that_power_factor_microvolt_per_K": {"600 K": -134, "900 K": -101}}, "gap_of_these_bands_eV": 2.93}, "structure": {"cell": {"a": 5.718, "c": 10.754}, "sites": [["Ag", "2a", 0, 0, 0], ["Mg", "4d", 0, 0.5, 0.25], ["Al", "2b", 0, 0, 0.5], ["S", "8i", 0.2264, 0.2264, 0.3772]], "relaxed_in": "r²SCAN", "starting_structure": "a calculated one, made by putting other elements into a structure from the Materials Project or the Crystallography Open Database and relaxing it with the learned potential PET-OMat"}, "ground_state": {"method": "r²SCAN", "program": "dft", "energy_above_hull_meV_per_atom": 9, "magnetic_order": "none"}, "notes_on_the_results": {"notes": ["The bands have a gap of 2.93 eV, against a gap of 2.94 eV without spin–orbit coupling.", "Within 0.3 eV of their bottom, the conduction bands have minima at Γ (one valley).", "A null Seebeck coefficient at one doping is where the Fermi level would lie over 0.5 eV beyond the gap, which wasn't calculated.", "The highest power factor is sought among the dopings of 10¹⁷ to 10²¹ per cm³ that give the coefficient the carriers' own sign, and leave the Fermi level within 0.5 eV of the gap. At 600 and 900 K it is still rising at one of those limits. At 600 and 900 K its coefficient is under 100 μV/K in size, so the carriers' own conduction of heat would leave a poor thermoelectric."], "on_the_method": {"known_error": "In our only tests with gaps over 1 eV in r²SCAN, on three oxides and TiCoSb, whose gaps reach 2.2 eV, it fell short of all 14 measured coefficients, typically by a third."}}, "run_times": {"this_property": ["r²SCAN+SOC single point with band energies, 3 runs (8 atoms, 75 k-points): from 9 s (bands at 30 k-points) to 22 s (bands at 133 k-points) on 16 vCPUs (AMD EPYC), summing to 40 s.", "BoltzTraP2, band interpolation and Boltzmann transport (8 atoms, 12 bands, 142 irreducible k-points): 6 s on 4 vCPUs (AMD EPYC).", "BoltzTraP2, band interpolation and search for valleys (8 atoms, 12 bands, 142 irreducible k-points): 4 s on 4 vCPUs (AMD EPYC).", "Together these used 11 vCPU-minutes."]}}